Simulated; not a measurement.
{"formula": "La2RhAuGa", "space_group": "P2_1/m", "property": "plasma frequency and Fermi velocity", "method": {"name": "r²SCAN", "program": "The DFT code and BoltzTraP2 26.3.1", "known_error": "In our tests on 28 metals, its plasma frequencies missed the measured ones by 13% in the median and were mostly too high, most of all in the magnets Fe and FeSn, at 1.7 and 2.6 times the measured."}, "notes": ["BoltzTraP2 interpolated the bands from 5083 irreducible k-points. The sums over the Fermi surface are at 300 K, without spin–orbit coupling. The plasma frequency is Drude's, unscreened. All electrons are taken to have one mean free path λ, which isn't calculated. Correlations that make electrons heavier are left out."], "structure": {"cell": {"a": 7.542, "b": 4.351, "c": 7.764, "beta": 109.08}, "sites": [["La", "2e", 0.1336, 0.25, 0.3595], ["La", "2e", 0.2805, 0.25, 0.9517], ["Rh", "2e", 0.8725, 0.25, 0.8958], ["Au", "2e", 0.6697, 0.25, 0.338], ["Ga", "2e", 0.5483, 0.25, 0.669]], "relaxed_in": "r²SCAN", "starting_structure": "a calculated one from the Alexandria database"}, "values": {"plasma_frequency_eV": 2.93, "rms_fermi_velocity_1e5_m_per_s": 3.24, "resistivity_times_mean_free_path_1e-16_ohm_m2": 20.0, "lowest_plasma_frequency_eV": 2.42, "highest_plasma_frequency_eV": 3.35, "resistivity_times_mean_free_path_along_best_axis_1e-16_ohm_m2": 16.3, "resistivity_times_mean_free_path_along_worst_axis_1e-16_ohm_m2": 26.8}, "ground_state": {"method": "r²SCAN", "program": "dft", "energy_above_hull_meV_per_atom": 80, "magnetic_order": "none"}, "notes_on_the_results": {"notes": ["The plasma frequency is 3.35 eV along b, 2.96 along c and 2.42 normal to the bc plane, with a root mean square of 2.93. On their own k-mesh, these sums have 0.76 states per eV and atom at the Fermi level.", "The resistivity times λ is 16.3 × 10⁻¹⁶ Ω m² along b, 19.5 at 4° from c and 26.8 at 4° from the normal to the bc plane, with a harmonic mean of 20.0."]}, "run_times": {"this_property": ["r²SCAN single point with band energies, 13 runs (10 atoms, 200 k-points): from 14 s (bands at 100 k-points) to 53 s (bands at 872 k-points) on 16 vCPUs, summing to 6.8 min.", "BoltzTraP2, band interpolation and Boltzmann transport, 4 runs (10 atoms, 7 bands): from 3 s (100 irreducible k-points) to 12 s (1,744 irreducible k-points) on 4 vCPUs (Intel Xeon), summing to 22 s.", "BoltzTraP2, band interpolation and Boltzmann transport (10 atoms, 7 bands, 5,083 irreducible k-points): 69 s on 32 vCPUs (AMD EPYC).", "Together these used 2.4 vCPU-hours."]}}